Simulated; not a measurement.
{"material": "amorphous Al₁O₁.₂₉N₀.₁₄ on monolayer WSe₂", "family": "amorphous insulators on monolayer channels", "design": {"channel": "WSe2", "host": "Al", "guest": null, "share": 0.5, "nitrogen": 0.1}, "what": "one periodic stack of amorphous Al₁O₁.₂₉N₀.₁₄ and monolayer WSe₂, with two interfaces", "formula": "Al61W12H8N9O82Se24", "method": "A stack is periodic, with one perfect trigonal prismatic sheet of 12 formula units between the two faces of a film of the insulator. The film was melted and quenched alone by the learned potential PET-MAD, with every mass set to 25 u, and four hydrogens on each face, which extra anions balance (two H₂O in an oxide). Restraints kept it within 21 Å, the anions apart, and each hydrogen on an anion near its face. That potential, with D3's dispersion, laid the sheet on the film and set the stack's height. Then r²SCAN+rVV10 relaxed its atoms for up to about eight steps at Γ, and r²SCAN at one other k-point lined up the sheet and the film's middle by the potentials at their atoms. The insulator's edges are medians over 6 cells of the glass alone, which PET-MAD quenched and r²SCAN relaxed. They are from PBE0 with 1/ε∞ of exact exchange, in one snapshot of PET-MAD's zero-point and 300 K vibrations. The sheet is cut from the 2H crystal, as r²SCAN+rVV10 relaxes that. Its edges are the free sheet's in HSE06, each moved as spin–orbit coupling moves r²SCAN's. The code is our DFT code, but for the crystal, the spin–orbit shifts and the glass's ε∞, which are VASP's.", "check_against_measurements": {"summary": "This method failed its check, against 20 barriers for holes by photoemission on MoS₂ and WS₂ of one or more layers. A change of insulator was 1.31 eV off (root mean square), where 0.5 was allowed and predicting no change gives 1.28. The values were 1.0 eV off, and the worst, one each of TiO₂ and ZnO, 2.5 eV. Three changes of channel on silica were 0.95 eV off, against 0.57. Six conduction edges by internal photoemission were from 0.4 eV too low to 1.4 eV too high. These figures are from before hydrogen was tethered to the anions in the melt. The channel's gap, which the barrier for electrons subtracts, is unchecked, as are the density, the permittivity and the bonds.", "properties": {}}, "caveats": ["The barriers rest on the dipoles of the film's faces, which the potential and the assumed amount of hydrogen set, and the standard errors leave that out. The potential feels no long-range field, and nothing keeps a film unpolarised. So a stack's barriers are for the film's middle, between faces whose own can differ by 2 eV. An insulator that is grown on a sheet may meet it quite differently, and its screening of the sheet's gap isn't included.", "A stack has a gap if r²SCAN gives it over 0.3 eV at its one k-point. The others are averaged in, and the mean is unsound if they are the majority.", "By our own rule, a cell is partly crystallised if its cations' strongest Bragg peak is over half a perfect crystal's. Glassy ones have 0.15 to 0.4 of it, and some lie between.", "The hybrid's gaps of these glasses can miss those of real films by about 2 eV either way. Silica's is 9.9 eV against a measured 8.9 (Afanas'ev and Stesmans, 2000).", "The quick quench leaves defects in some films, such as molecules of water, or silicon with under four anions."], "this_stack": {"electron_barrier_ev": 1.237, "hole_barrier_ev": 3.477, "r2scan_gap_at_one_k_point_ev": 2.229}, "mean_of_all_stacks": {"electron_barrier_ev": 1.203, "hole_barrier_ev": 3.514, "percent_with_a_gap": 100.0}, "partly_crystallised": false, "strongest_bragg_peak_of_the_cations": 0.297, "closest_pair_across_without_hydrogen": {"atoms": "Se–O", "angstrom": 2.99}, "hydrogens_on_no_anion": 0, "quench_ps": 14.4, "structure_from_learned_potential": {"lattice_angstrom": [[11.424, 0.0, 0.0], [-5.712, 9.894, 0.0], [0.0, 0.0, 24.804]], "sites_fractional": [["W", 0.172, 0.6684, 0.061], ["Se", 0.8386, 0.3346, 0.994], ["Se", 0.84, 0.3359, 0.1281], ["W", 0.3383, 0.0015, 0.0614], ["Se", 0.0051, 0.6683, 0.9939], ["Se", 0.0059, 0.6689, 0.1275], ["W", 0.1717, 0.1683, 0.0613], ["Se", 0.8368, 0.8347, 0.9945], ["Se", 0.8382, 0.8348, 0.1269], ["W", 0.3363, 0.5001, 0.0625], ["Se", 0.0053, 0.168, 0.9939], ["Se", 0.005, 0.1687, 0.1282], ["W", 0.5045, 0.836, 0.0623], ["Se", 0.1724, 0.5015, 0.9942], ["Se", 0.1697, 0.5015, 0.1287], ["W", 0.5038, 0.3342, 0.062], ["Se", 0.1725, 0.0023, 0.9938], ["Se", 0.1718, 0.0013, 0.1281], ["W", 0.67, 0.6675, 0.0618], ["Se", 0.3387, 0.3358, 0.9947], ["Se", 0.3375, 0.3338, 0.1292], ["W", 0.8383, 0.003, 0.0612], ["Se", 0.5015, 0.6677, 0.9965], ["Se", 0.5039, 0.668, 0.1293], ["W", 0.6724, 0.169, 0.0618], ["Se", 0.3395, 0.8355, 0.9943], ["Se", 0.337, 0.8348, 0.129], ["W", 0.8396, 0.5016, 0.0613], ["Se", 0.5053, 0.1686, 0.9946], ["Se", 0.5052, 0.1684, 0.1287], ["W", 0.0062, 0.8355, 0.0606], ["Se", 0.6712, 0.5003, 0.9953], ["Se", 0.6722, 0.5018, 0.1282], ["W", 0.0055, 0.335, 0.0609], ["Se", 0.671, 0.002, 0.995], ["Se", 0.6723, 0.0027, 0.1289], ["O", 0.4964, 0.4922, 0.6783], ["Al", 0.5966, 0.8728, 0.5845], ["Al", 0.946, 0.1366, 0.8112], ["O", 0.1796, 0.8853, 0.2988], ["Al", 0.3254, 0.6811, 0.438], ["Al", 0.3404, 0.9273, 0.326], ["O", 0.2545, 0.8985, 0.3931], ["O", 0.6882, 0.6586, 0.505], ["O", 0.4407, 0.059, 0.5887], ["O", 0.3882, 0.1309, 0.8245], ["O", 0.6793, 0.2208, 0.5224], ["O", 0.8013, 0.1939, 0.701], ["Al", 0.5074, 0.6889, 0.8523], ["Al", 0.5944, 0.1521, 0.3725], ["Al", 0.6872, 0.1093, 0.7564], ["Al", 0.7922, 0.7825, 0.549], ["O", 0.1441, 0.5937, 0.4495], ["O", 0.4863, 0.7201, 0.7029], ["Al", 0.1865, 0.0535, 0.8081], ["Al", 0.0489, 0.08, 0.7057], ["O", 0.6005, 0.6712, 0.7933], ["O", 0.922, 0.5929, 0.6351], ["Al", 0.5519, 0.4587, 0.5263], ["O", 0.0369, 0.072, 0.7779], ["O", 0.8436, 0.3686, 0.8241], ["Al", 0.278, 0.9752, 0.4583], ["O", 0.5313, 0.6449, 0.344], ["Al", 0.4193, 0.32, 0.7977], ["Al", 0.0747, 0.9933, 0.5097], ["O", 0.0319, 0.9234, 0.6877], ["O", 0.406, 0.428, 0.4768], ["O", 0.7793, 0.0673, 0.7987], ["O", 0.1572, 0.2804, 0.4216], ["Al", 0.6816, 0.5965, 0.8295], ["N", 0.1906, 0.5935, 0.2694], ["O", 0.6748, 0.4363, 0.4871], ["O", 0.5112, 0.9881, 0.7378], ["Al", 0.1505, 0.8691, 0.703], ["O", 0.5992, 0.6106, 0.8867], ["O", 0.2498, 0.3768, 0.3187], ["Al", 0.1328, 0.2223, 0.3531], ["Al", 0.8074, 0.021, 0.4926], ["O", 0.4216, 0.8076, 0.601], ["O", 0.1952, 0.8549, 0.636], ["O", 0.276, 0.7288, 0.7042], ["Al", 0.1202, 0.3724, 0.662], ["Al", 0.1072, 0.4164, 0.4334], ["Al", 0.6168, 0.1556, 0.5873], ["O", 0.4682, 0.3734, 0.3621], ["Al", 0.2747, 0.2581, 0.4674], ["O", 0.6357, 0.9313, 0.5164], ["Al", 0.3582, 0.3144, 0.6831], ["O", 0.6198, 0.2137, 0.7715], ["Al", 0.401, 0.4831, 0.3596], ["O", 0.2214, 0.9795, 0.5362], ["Al", 0.1176, 0.5912, 0.7281], ["Al", 0.232, 0.3968, 0.8146], ["N", 0.7233, 0.8869, 0.3266], ["N", 0.4559, 0.11, 0.3296], ["O", 0.0463, 0.295, 0.8404], ["O", 0.7554, 0.1808, 0.3503], ["O", 0.9657, 0.1153, 0.3303], ["O", 0.4224, 0.2509, 0.7341], ["O", 0.6924, 0.5635, 0.3005], ["Al", 0.8996, 0.9478, 0.3037], ["O", 0.5943, 0.4196, 0.8152], ["O", 0.8949, 0.9387, 0.5144], ["Al", 0.3103, 0.8812, 0.5682], ["O", 0.7186, 0.3749, 0.2284], ["O", 0.6449, 0.3132, 0.4023], ["Al", 0.0111, 0.437, 0.8311], ["N", 0.0939, 0.6268, 0.858], ["O", 0.9035, 0.1853, 0.5207], ["Al", 0.254, 0.6372, 0.8343], ["O", 0.5527, 0.0886, 0.4398], ["O", 0.4786, 0.8204, 0.4106], ["O", 0.4704, 0.268, 0.5305], ["O", 0.8883, 0.0166, 0.6716], ["O", 0.9408, 0.6744, 0.4816], ["O", 0.8415, 0.6286, 0.8188], ["O", 0.362, 0.1666, 0.4396], ["Al", 0.8008, 0.0558, 0.3607], ["O", 0.8207, 0.4532, 0.3351], ["O", 0.018, 0.4421, 0.6865], ["O", 0.7408, 0.313, 0.6225], ["Al", 0.8504, 0.3048, 0.5053], ["O", 0.4618, 0.5192, 0.5714], ["O", 0.3307, 0.5458, 0.862], ["O", 0.1989, 0.1118, 0.3521], ["Al", 0.803, 0.4712, 0.5864], ["O", 0.9749, 0.9298, 0.2428], ["O", 0.4249, 0.8402, 0.3089], ["O", 0.0042, 0.2531, 0.6145], ["Al", 0.8417, 0.1255, 0.643], ["Al", 0.3541, 0.6822, 0.6511], ["O", 0.9352, 0.8125, 0.5906], ["O", 0.2536, 0.2433, 0.8264], ["Al", 0.02, 0.7263, 0.8157], ["O", 0.6847, 0.0485, 0.61], ["Al", 0.0442, 0.6114, 0.5001], ["O", 0.7191, 0.604, 0.3989], ["Al", 0.5231, 0.9331, 0.4658], ["Al", 0.7231, 0.386, 0.7908], ["O", 0.2898, 0.5458, 0.3895], ["O", 0.5878, 0.8338, 0.8914], ["Al", 0.8376, 0.3594, 0.6832], ["O", 0.1635, 0.4127, 0.5122], ["Al", 0.6603, 0.4515, 0.3608], ["Al", 0.0728, 0.254, 0.5456], ["O", 0.1677, 0.2612, 0.6964], ["O", 0.7795, 0.0308, 0.4277], ["O", 0.7855, 0.4504, 0.7242], ["Al", 0.5717, 0.2541, 0.4725], ["Al", 0.5353, 0.8037, 0.3422], ["O", 0.3218, 0.2106, 0.6301], ["O", 0.1074, 0.9562, 0.4448], ["O", 0.6734, 0.5088, 0.5887], ["O", 0.2591, 0.5136, 0.6386], ["O", 0.9447, 0.6511, 0.2448], ["O", 0.0387, 0.3909, 0.3598], ["N", 0.1571, 0.5071, 0.7821], ["O", 0.3916, 0.6711, 0.4988], ["O", 0.3779, 0.4453, 0.7699], ["N", 0.1702, 0.173, 0.5281], ["Al", 0.3487, 0.5153, 0.5214], ["Al", 0.8028, 0.5146, 0.2702], ["Al", 0.5053, 0.5908, 0.7348], ["Al", 0.441, 0.1068, 0.7547], ["O", 0.7724, 0.6921, 0.6904], ["O", 0.917, 0.3556, 0.4415], ["O", 0.9193, 0.4618, 0.5399], ["N", 0.0409, 0.7013, 0.7397], ["O", 0.2591, 0.9985, 0.7471], ["O", 0.4108, 0.7658, 0.8103], ["Al", 0.7745, 0.603, 0.4632], ["O", 0.0973, 0.8945, 0.8364], ["Al", 0.8746, 0.6227, 0.7039], ["Al", 0.3775, 0.1906, 0.3638], ["O", 0.3632, 0.8956, 0.4949], ["Al", 0.869, 0.3528, 0.3712], ["O", 0.1428, 0.7177, 0.5535], ["Al", 0.3337, 0.1467, 0.5698], ["Al", 0.0459, 0.7466, 0.6011], ["Al", 0.7267, 0.709, 0.3429], ["Al", 0.8562, 0.8454, 0.6531], ["N", 0.9367, 0.8291, 0.3389], ["Al", 0.1119, 0.924, 0.3713], ["Al", 0.1857, 0.4924, 0.3239], ["Al", 0.0153, 0.8036, 0.2762], ["Al", 0.5944, 0.5904, 0.6213], ["Al", 0.4286, 0.8123, 0.743], ["N", 0.6891, 0.7851, 0.6071], ["H", 0.6512, 0.2914, 0.2443], ["H", 0.1088, 0.6013, 0.2592], ["H", 0.2746, 0.6862, 0.2661], ["H", 0.9498, 0.9296, 0.2055], ["H", 0.0824, 0.6475, 0.8972], ["H", 0.5847, 0.9108, 0.8781], ["H", 0.424, 0.1249, 0.8589], ["H", 0.6146, 0.6083, 0.9247]]}, "structure_after_r2scan": {"lattice_angstrom": [[11.424, 0.0, 0.0], [-5.712, 9.894, 0.0], [0.0, 0.0, 24.804]], "sites_fractional": [["W", 0.1685, 0.6678, 0.0585], ["Se", 0.8345, 0.3346, 0.9914], ["Se", 0.8367, 0.3353, 0.1268], ["W", 0.3343, 0.0008, 0.0588], ["Se", 0.0007, 0.6674, 0.9917], ["Se", 0.0029, 0.6692, 0.1256], ["W", 0.1684, 0.1678, 0.0586], ["Se", 0.8336, 0.8346, 0.991], ["Se", 0.8334, 0.8338, 0.1246], ["W", 0.3327, 0.4995, 0.0596], ["Se", 0.0013, 0.1676, 0.9911], ["Se", 0.0012, 0.1678, 0.1258], ["W", 0.5013, 0.8361, 0.0596], ["Se", 0.1679, 0.5005, 0.9913], ["Se", 0.1664, 0.5009, 0.1265], ["W", 0.5007, 0.3344, 0.0596], ["Se", 0.1688, 0.0018, 0.9909], ["Se", 0.168, 0.0009, 0.1259], ["W", 0.6663, 0.6663, 0.0586], ["Se", 0.3352, 0.3352, 0.9916], ["Se", 0.3336, 0.3335, 0.127], ["W", 0.8337, 0.0018, 0.0584], ["Se", 0.497, 0.6675, 0.9935], ["Se", 0.5005, 0.6675, 0.1267], ["W", 0.6689, 0.1692, 0.0596], ["Se", 0.3355, 0.8349, 0.9913], ["Se", 0.3336, 0.8343, 0.1266], ["W", 0.8352, 0.5007, 0.0595], ["Se", 0.5016, 0.1684, 0.992], ["Se", 0.5008, 0.1675, 0.1267], ["W", 0.0019, 0.8351, 0.0581], ["Se", 0.6682, 0.4984, 0.9925], ["Se", 0.6683, 0.5019, 0.1267], ["W", 0.0011, 0.3345, 0.0585], ["Se", 0.6672, 0.0031, 0.9921], ["Se", 0.6688, 0.0022, 0.1269], ["O", 0.4975, 0.4924, 0.678], ["Al", 0.5977, 0.8733, 0.5847], ["Al", 0.9497, 0.1383, 0.8122], ["O", 0.1783, 0.884, 0.3001], ["Al", 0.324, 0.68, 0.4374], ["Al", 0.3387, 0.9242, 0.3268], ["O", 0.2532, 0.8958, 0.3943], ["O", 0.6875, 0.658, 0.5056], ["O", 0.4401, 0.0591, 0.5896], ["O", 0.3901, 0.1317, 0.8256], ["O", 0.6791, 0.2214, 0.5237], ["O", 0.8025, 0.1946, 0.7018], ["Al", 0.5124, 0.6919, 0.8522], ["Al", 0.5937, 0.1502, 0.3733], ["Al", 0.6898, 0.1117, 0.7579], ["Al", 0.7928, 0.7812, 0.5498], ["O", 0.1429, 0.5927, 0.4499], ["O", 0.4876, 0.7209, 0.7033], ["Al", 0.1891, 0.0546, 0.8089], ["Al", 0.0502, 0.0797, 0.7058], ["O", 0.6017, 0.6706, 0.7932], ["O", 0.9213, 0.5913, 0.6366], ["Al", 0.5509, 0.4574, 0.5261], ["O", 0.0388, 0.0729, 0.778], ["O", 0.8475, 0.3698, 0.8245], ["Al", 0.2755, 0.9735, 0.4591], ["O", 0.5312, 0.6435, 0.3454], ["Al", 0.4218, 0.3213, 0.7981], ["Al", 0.0748, 0.9938, 0.5103], ["O", 0.033, 0.9231, 0.6886], ["O", 0.4055, 0.4278, 0.4764], ["O", 0.7828, 0.0698, 0.7997], ["O", 0.1569, 0.2794, 0.4218], ["Al", 0.6851, 0.5991, 0.8301], ["N", 0.1859, 0.5903, 0.2703], ["O", 0.6738, 0.4355, 0.4871], ["O", 0.5137, 0.9903, 0.7388], ["Al", 0.1525, 0.8701, 0.704], ["O", 0.6055, 0.6146, 0.8878], ["O", 0.2492, 0.3754, 0.3192], ["Al", 0.1321, 0.2203, 0.3532], ["Al", 0.8091, 0.0209, 0.4931], ["O", 0.4226, 0.8084, 0.6014], ["O", 0.1951, 0.8542, 0.6368], ["O", 0.2783, 0.7307, 0.7051], ["Al", 0.1206, 0.3729, 0.663], ["Al", 0.1054, 0.4149, 0.4337], ["Al", 0.6162, 0.1555, 0.5885], ["O", 0.467, 0.3716, 0.3628], ["Al", 0.2743, 0.2575, 0.4678], ["O", 0.6367, 0.9317, 0.5162], ["Al", 0.3595, 0.3147, 0.6837], ["O", 0.6217, 0.2154, 0.7731], ["Al", 0.4004, 0.4817, 0.3599], ["O", 0.2205, 0.9794, 0.5369], ["Al", 0.1204, 0.5923, 0.7292], ["Al", 0.2352, 0.3991, 0.8149], ["N", 0.7234, 0.886, 0.3269], ["N", 0.4544, 0.107, 0.3305], ["O", 0.0505, 0.297, 0.841], ["O", 0.7546, 0.179, 0.3515], ["O", 0.9665, 0.1145, 0.329], ["O", 0.425, 0.2521, 0.7346], ["O", 0.6919, 0.5623, 0.3009], ["Al", 0.8993, 0.9458, 0.3035], ["O", 0.5961, 0.4217, 0.816], ["O", 0.8955, 0.9386, 0.5164], ["Al", 0.3094, 0.8819, 0.5692], ["O", 0.7171, 0.3739, 0.228], ["O", 0.6435, 0.3116, 0.4027], ["Al", 0.0146, 0.4385, 0.8321], ["N", 0.0971, 0.6277, 0.8589], ["O", 0.9029, 0.185, 0.5221], ["Al", 0.258, 0.6395, 0.8354], ["O", 0.5561, 0.0879, 0.4409], ["O", 0.4787, 0.8201, 0.4113], ["O", 0.4689, 0.2675, 0.5306], ["O", 0.8895, 0.0167, 0.6713], ["O", 0.9396, 0.6733, 0.4837], ["O", 0.8438, 0.6278, 0.8193], ["O", 0.3612, 0.1648, 0.4403], ["Al", 0.8028, 0.0555, 0.3603], ["O", 0.8195, 0.4513, 0.3355], ["O", 0.0189, 0.4419, 0.6884], ["O", 0.7399, 0.3128, 0.624], ["Al", 0.8499, 0.3042, 0.5065], ["O", 0.4592, 0.5166, 0.571], ["O", 0.3368, 0.5487, 0.862], ["O", 0.1986, 0.1103, 0.3531], ["Al", 0.802, 0.4704, 0.5876], ["O", 0.9721, 0.9249, 0.2428], ["O", 0.4227, 0.8365, 0.31], ["O", 0.0041, 0.2542, 0.6154], ["Al", 0.8421, 0.1262, 0.6436], ["Al", 0.3551, 0.6836, 0.6517], ["O", 0.9334, 0.8091, 0.5924], ["O", 0.2559, 0.2448, 0.8264], ["Al", 0.0224, 0.7273, 0.8169], ["O", 0.6852, 0.0486, 0.6104], ["Al", 0.0445, 0.611, 0.5011], ["O", 0.7191, 0.6028, 0.3994], ["Al", 0.5198, 0.9306, 0.4671], ["Al", 0.7258, 0.3879, 0.7925], ["O", 0.2884, 0.5444, 0.3896], ["O", 0.6016, 0.8391, 0.8893], ["Al", 0.8391, 0.3606, 0.6843], ["O", 0.163, 0.4121, 0.512], ["Al", 0.6597, 0.4506, 0.3611], ["Al", 0.0729, 0.2545, 0.5464], ["O", 0.1682, 0.261, 0.6968], ["O", 0.7971, 0.0345, 0.4273], ["O", 0.7868, 0.4507, 0.7257], ["Al", 0.572, 0.2532, 0.473], ["Al", 0.5358, 0.8026, 0.3426], ["O", 0.3217, 0.2091, 0.6311], ["O", 0.1059, 0.9552, 0.4454], ["O", 0.6722, 0.508, 0.589], ["O", 0.2594, 0.5147, 0.6399], ["O", 0.9447, 0.6486, 0.2452], ["O", 0.0366, 0.3884, 0.3606], ["N", 0.161, 0.5093, 0.7833], ["O", 0.3904, 0.6711, 0.4984], ["O", 0.3793, 0.4455, 0.7691], ["N", 0.171, 0.1736, 0.529], ["Al", 0.3481, 0.5153, 0.5207], ["Al", 0.8016, 0.5126, 0.2702], ["Al", 0.5077, 0.5915, 0.7345], ["Al", 0.4432, 0.1084, 0.7558], ["O", 0.7749, 0.694, 0.6933], ["O", 0.9156, 0.3549, 0.4425], ["O", 0.919, 0.4614, 0.5411], ["N", 0.0436, 0.7023, 0.7409], ["O", 0.2613, 0.0002, 0.7479], ["O", 0.4139, 0.7681, 0.8109], ["Al", 0.7741, 0.6026, 0.4638], ["O", 0.0977, 0.8956, 0.8369], ["Al", 0.8757, 0.6233, 0.7059], ["Al", 0.3768, 0.1887, 0.3644], ["O", 0.3622, 0.8965, 0.4959], ["Al", 0.8673, 0.3513, 0.3722], ["O", 0.1431, 0.7167, 0.5545], ["Al", 0.3318, 0.1469, 0.57], ["Al", 0.0455, 0.7447, 0.6022], ["Al", 0.7267, 0.7084, 0.3433], ["Al", 0.8552, 0.8441, 0.6544], ["N", 0.9352, 0.827, 0.3393], ["Al", 0.1105, 0.9217, 0.3715], ["Al", 0.1833, 0.4898, 0.3244], ["Al", 0.0144, 0.8008, 0.2767], ["Al", 0.5916, 0.5893, 0.6204], ["Al", 0.4314, 0.8142, 0.7436], ["N", 0.6883, 0.7833, 0.6076], ["H", 0.6446, 0.2912, 0.2426], ["H", 0.104, 0.5969, 0.2591], ["H", 0.2705, 0.6812, 0.2645], ["H", 0.9514, 0.9289, 0.2054], ["H", 0.0862, 0.6484, 0.8981], ["H", 0.6097, 0.921, 0.8753], ["H", 0.4265, 0.1277, 0.8601], ["H", 0.6431, 0.6497, 0.9227]]}, "definitions": "The barrier for holes is the channel's valence edge less the insulator's, and that for electrons is the insulator's conduction edge less the channel's. By our own rule, the glass's valence edge passes over one filled level for every 20 anions, which in oxides usually puts it 0.2 to 0.7 eV under the highest, and with nitrogen can put it further. Its conduction edge passes over up to as many empty levels that are spread over fewer than ten atoms.", "run_times": ["r²SCAN and HSE06 on the channel in our DFT code, 2 runs (3 to 12 atoms): 24 to 45 s each on 16 vCPUs (AMD EPYC, Intel Xeon).", "melt, quench and vibrations of the glass with PET-MAD, 6 runs (124 atoms): 1,336 to 3,092 s each on 4 vCPUs (AMD EPYC, Intel Xeon).", "r²SCAN relaxation of the glass in our DFT code, 6 runs (124 atoms): 96 to 401 s each on 16 vCPUs (AMD EPYC, Intel Xeon).", "levels of the glass in our DFT code, once with HSE06 and twice with dielectric-dependent PBE0, 6 runs (124 atoms): 102 to 258 s each on 16 vCPUs (AMD EPYC, Intel Xeon).", "melt and quench of the film with PET-MAD, 16 runs (160 atoms): 1,714 to 3,637 s each on 4 vCPUs (AMD EPYC).", "relaxation of the sheet on the film with PET-MAD and D3, 16 runs (196 atoms): 325 to 859 s each on 4 vCPUs (AMD EPYC, Intel Xeon).", "r²SCAN+rVV10 relaxation of the stack in our DFT code, 16 runs (196 atoms): 58 to 157 s each on 16 vCPUs (AMD EPYC, Intel Xeon)."]}